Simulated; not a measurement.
{"formula": "C12H10Ho2O16", "space_group": "P-1", "property": "Bader charges", "method": {"name": "r²SCAN+rVV10, with Bader's analysis of the density", "program": "our DFT code", "known_error": "In our tests on ten compounds of lanthanides with 4f in the core, our DFT code's charge on the lanthanide was 0.03 to 0.08 e higher than VASP's, and no other element's differed by more."}, "notes": ["Sites are numbered by element in the order of the structure's list, and are given only where an element's atoms differ by 0.05 e or more.", "A Bader charge is not an oxidation state: in a salt it's usually smaller, and in an alloy it also counts how the atoms share the space.", "Our own script averages the atoms' charges, and gives any maximum of the density on a bond between two like atoms of a non-metal or metalloid to those atoms.", "The remaining notes are on the crystal's structure and ground state.", "Ho is calculated as trivalent, with its 4f electrons held in the core, so their moment and levels are left out. Its PAW file is pslibrary's, regenerated with an added f projector that was set by agreement with VASP.", "The gap in r²SCAN+rVV10 is usually too narrow, but the 4f levels that are left out, above all Pr's and Tb's, can really lie inside a wide gap, and make the real one narrower still."], "values": {"mean_charges_e": {"Ho": 2.35, "H": 0.53, "C": 0.87, "O": -1.28}, "charges_of_unlike_sites_e": {"H1": 0.65, "H2": 0.64, "H3": 0.64, "H4": 0.08, "H5": 0.63, "C1": 1.75, "C2": -0.01, "C3": -0.01, "C4": 1.74, "C5": -0.02, "C6": 1.77}, "mean_basin_volumes_Å3": {"Ho": 12.5, "H": 2.6, "C": 7.5, "O": 15.1}}, "structure": {"cell": {"a": 6.009, "b": 8.525, "c": 8.834, "alpha": 110.58, "beta": 111.28, "gamma": 90.95}, "sites": [["Ho", "2i", 0.193, 0.148, 0.3145], ["H", "2i", -0.0153, 0.8385, 0.3999], ["H", "2i", 0.173, 0.7753, 0.5362], ["H", "2i", 0.2834, 0.8647, 0.9704], ["H", "2i", 0.2483, 0.5192, 0.1713], ["H", "2i", 0.3116, 0.7771, 0.7879], ["C", "2i", 0.1805, 0.2054, 0.9366], ["C", "2i", 0.3516, 0.3553, 0.9701], ["C", "2i", 0.3619, 0.5112, 0.0981], ["C", "2i", 0.3876, 0.5358, 0.5102], ["C", "2i", 0.4921, 0.3432, 0.8712], ["C", "2i", 0.4935, 0.8225, 0.2604], ["O", "2i", 0.0225, 0.8223, 0.5105], ["O", "2i", 0.0407, 0.1197, 0.7788], ["O", "2i", 0.1803, 0.1727, 0.0638], ["O", "2i", 0.1981, 0.818, 0.8421], ["O", "2i", 0.191, 0.4382, 0.4283], ["O", "2i", 0.4144, 0.9367, 0.204], ["O", "2i", 0.4532, 0.1667, 0.5855], ["O", "2i", 0.4253, 0.6913, 0.6089]], "relaxed_in": "r²SCAN+rVV10", "starting_structure": "a measured one from the Crystallography Open Database"}, "ground_state": {"method": "r²SCAN+rVV10", "program": "our DFT code", "energy_above_hull_meV_per_atom": 83, "magnetic_order_without_4f_moments": "none"}, "run_times": {"this_property": ["Our DFT code, r²SCAN+rVV10 single point with Bader charges (40 atoms, 120 k-points): 31 s on 16 vCPUs (AMD EPYC)."]}}